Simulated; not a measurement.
{"defect": "a vacancy of O", "passivant": "H", "place": "3.0 Å into the orthorhombic Hf₀.₅Zr₀.₅O₂ from interface 1, orthorhombic Hf₀.₅Zr₀.₅O₂(100) under amorphous SiO₂", "stack": "orthorhombic Hf₀.₅Zr₀.₅O₂(100) on amorphous SiO₂", "series": ["the passivants of one O vacancy (at O98, a vacancy of O) in a stack of orthorhombic Hf₀.₅Zr₀.₅O₂(100) on amorphous SiO₂, by the passivant", "H at the O vacancy of orthorhombic Hf₀.₅Zr₀.₅O₂ in a stack of orthorhombic Hf₀.₅Zr₀.₅O₂(100) on amorphous SiO₂, by its depth at interface 1, orthorhombic Hf₀.₅Zr₀.₅O₂(100) under amorphous SiO₂"], "model": "The clean cell has 261 atoms and is 11.3 × 11.3 Å in the plane. It repeats 13 Å of orthorhombic Hf₀.₅Zr₀.₅O₂ and 13 Å of amorphous SiO₂, with no vacuum. The periodic stack has 13 Å of orthorhombic Hf₀.₅Zr₀.₅O₂(100), at its own lattice, and 13 Å of amorphous SiO₂, with two abrupt interfaces and no hydrogen. The crystal's longest axis is normal to the interfaces, so it is polarised along them, and not across them. The glass was melted and quenched between the crystal's faces, with springs to keep the crystal whole, on the learned potential NEP89, and then annealed on the learned potential PET-MAD, while a restraint kept the layers from polarising along the normal. This one was chosen from 8 that r²SCAN relaxed, by their energies, gaps, built-in fields and odd coordinations. It was made with Hf, of which Zr then replaced half, in an ordered pattern. r²SCAN aged it by keeping whichever of 252 local disturbances lowered it, and relaxed its atoms and its period. It is one model of many possible local structures.", "method": "Plane-wave PAW DFT in our DFT code, with waves that fade out about a cutoff of 510 eV and end at 561, the one k-point (¼, ¼, ¼) and 0.01 eV of Gaussian smearing. The meta-GGA r²SCAN and the screened hybrid HSE06 each relaxed all the atoms, at a fixed lattice. The learned potential PET-MAD, which knows no charge, relaxed 40 starts of the bare defect and 44 with the passivant, and proposed their forms. Rough neutral single points, and then the relaxed states' orbitals, suggested which charges could be stable with the Fermi level between about -0.2 and 5.8 eV on HSE06's scale below. No charge past ±4 was tried, nor past ±2 in a cell that differs from the clean one only by an O atom or an added H. r²SCAN relaxed the likeliest forms, and any that were built by rule, with the charge +2, +1, 0, −1 or −2 when bare and +3, +2, +1, 0 or −1 with the passivant. In each charge that the bare defect or the passivated one held, it also relaxed any new form among the lowest two that another learned potential found from those forms and 32 or more distortions. For the bare and the passivated defect that search had two rounds, whose starts and forms are counted together, repeats included. The second had more and other distortions, and handed up to twice as many forms to r²SCAN. Since the first binding energies suggested that the two cells had settled differently, each was then also started from the other's stable states, with the passivant taken out or put in as ions. At the last, a form in which the passivant had left the vacancy also counted if its charge lay at either of them. Where the passivant lay over 1.2 Å above or below the vacancy, and the fitted dipole put the charge towards that, the model of the images was centred where that dipole was least, of five points from one to the other. At the last, one or more charges were also relaxed from the next charge's atoms. HSE06 relaxed the lowest of them, and further starts. Each charge's lowest state was then solved again with a free spin and a search for lower electronic states. A charge counts only if it stays at the defect, and its periodic images are removed by this study's own solution of Komsa and Pasquarello's model for layered dielectrics. The single points are only of the charges that HSE06 holds. So small a cell can't show a shallow level. A layer's band edges are calculated apart, in the same functional on a k-mesh, and lined up by the potential at its inner atoms. They are the bulk material's, and lack a thin layer's confinement, though a monolayer's are those of the lone sheet. A crystal's have r²SCAN's shift from spin–orbit coupling, which nothing else has, and a glass's lie in the tails of its bands. No energy has vibrations or temperature.", "known_errors": "Against 10 measured activation energies of H₂'s reaction with dangling bonds and of the H's loss, with zero-point terms, HSE06 was 0.35 eV off on average (16% of their size). That missed our marks, but beat predicting no change between like cases. The others' mean misses were: HISS 0.36 eV (17%), r²SCAN 0.39 eV (18%). At the Si and Ge of a channel, its barriers counted from H₂ in the gas were on average 0.33 eV too low (21%), and its energies to free an H atom 0.48 eV too high (18%). Some of the measured barriers count from H₂ dissolved in the oxide, which could move that first error by 0.1 eV (6%) either way. Those are all in Si, SiGe, SiC or SiO₂, and no other material's, passivant's or step's energy was checked. r²SCAN's anharmonic X–H stretches were on average 2.6% from 12 measured ones, some of them on free surfaces. That failed our check, as it did no better between like cases than predicting no change. Against 10 measured levels of dangling bonds at Si and SiC under SiO₂, HSE06 was 0.58 eV off on average (28% of the gap). That failed our check, as it did no better between like cases than predicting no change. On Si its +1/0 levels were on average 0.31 eV too low (28%), and its 0/−1 levels 0.13 eV too high (12%). On SiC those of a C adatom over a second-layer C, which may not be the measured centre, were 2.01 eV too high (62%). Against 46 measured levels of main-group defects in bulk crystals, placed in the middle of such stacks' channels, HSE06 gave a value for 43, and was 0.13 eV off on average (7% of the gap). That missed our marks, but beat predicting no change between like cases. Against 24 measured levels of transition metals placed likewise, HSE06 was 0.18 eV off on average (13% of the gap). That passed our check. Against 9 measured levels in insulators, which are less surely assigned, HSE06 gave a value for 7, and was 0.54 eV off on average (8% of the insulator's calculated gap), mostly too low. That missed our marks, but beat predicting no change between like cases. Against 36 measured valence offsets at insulators, HSE06 was 0.73 eV off on average (36% of their size), mostly too low. That missed our marks, but beat predicting no change between like cases. HSE06's isotropic hyperfine couplings were a median of 22% from 9 measured ones. That missed our marks, but beat predicting no change between like cases. A 4×4 k-mesh moved r²SCAN's formation energies of seven defects by up to 0.03 eV (about 1%) in a stack on Si that is 12 Å wide, and a Si vacancy's by 0.18 eV (about 5%) in one of 11 Å. The search for forms had one round unless the method says two, and it can miss a lower one, above all in a glass. After one round, a harder search put some charge over 0.1 eV lower in r²SCAN in 18 of 70 random defects, by 0.55 eV on average (19% of those formation energies) and up to 1.3. After two, a third round did so in 8 of 50 others, by 0.47 eV on average (23% of those formation energies) and up to 1.0. A state with fewer than two unpaired electrons had our DFT code's light search for lower electronic states, and its standard one lowered none of 180 such states. In 139 defects, VASP's r²SCAN levels on the same structures differed by 0.02 eV on average (0.8% of the first layer's HSE06 gap). In 73 cases drawn at random, a wider search from another seed found a passivated form over 0.1 eV lower in r²SCAN for 21, by up to 3.44 eV (74% of its binding energy). In 69 cases, VASP's r²SCAN binding energy on the same structures differed by 0.03 eV on average (0.5%).", "notes": ["In HSE06's charge +3 the passivant has left the vacancy's neighbours, and bonds only to O243. That charge's energies and levels are those of the open vacancy with the passivant beside it.", "In HSE06's charge +2 the passivant has left the vacancy's neighbours, and bonds only to O243. That charge's energies and levels are those of the open vacancy with the passivant beside it.", "The lone interstitial: In HSE06's charge +1 it brings the new bond O94–H262. In HSE06's charge −1 it brings the new bonds Hf30–H262, Zr34–H262 and Hf40–O55.", "Bare: In r²SCAN charge +2 lies 1.63 eV lower, by its relaxation alone, once the defect has moved to a site nearby, which isn't counted here.", "With the passivant: In r²SCAN charge +3 lies 0.89 eV lower, by its relaxation alone, once the defect has moved to a site nearby, which isn't counted here.", "With the passivant: In r²SCAN charge +2 lies 0.64 eV lower, by its relaxation alone, once the defect has moved to a site nearby, which isn't counted here.", "With the passivant: In HSE06 these atoms have left their sites in the clean stack, by up to 1.7 Å: in charge −1, H262. The energies and levels of such a charge include that rearrangement.", "With the passivant: In charge +3 it lies 0.6 Å into the amorphous SiO₂ from interface 1, orthorhombic Hf₀.₅Zr₀.₅O₂(100) under amorphous SiO₂.", "With the passivant: In charge +2 it lies 0.6 Å into the amorphous SiO₂ from interface 1, orthorhombic Hf₀.₅Zr₀.₅O₂(100) under amorphous SiO₂.", "The interstitial H that some binding energies count from isn't at the named place in every charge. In HSE06 its charge +1 lies 4.1 Å into the orthorhombic Hf₀.₅Zr₀.₅O₂."], "conventions": "Edges, levels and orbitals count from each functional's own valence edge of orthorhombic Hf₀.₅Zr₀.₅O₂, where that layer comes nearest to the bare defect, though a lone interstitial inside that layer counts from the edge at its own place. A built-in field makes that edge vary with depth, which moves any energy that changes the charge. A binding energy is what it takes to remove the passivant, and a reaction energy is negative where passivation gives energy off. An energy at an edge or at mid-gap has the Fermi level there in orthorhombic Hf₀.₅Zr₀.₅O₂, and each defect in its lowest held charge. Atoms keep their numbers in the clean stack, added ones follow those, and z runs across the layers. Each near atom is at its periodic image nearest the defect, so a bond may cross the cell's edge. An IAO charge is an atom's charge in our DFT code's intrinsic atomic orbitals.", "band_edges_eV": {"HSE06": {"orthorhombic Hf₀.₅Zr₀.₅O₂": {"valence": 0.0, "conduction": 5.57}, "amorphous SiO₂": {"valence": -0.61, "conduction": 6.86}}, "HISS": {"orthorhombic Hf₀.₅Zr₀.₅O₂": {"valence": 0.0, "conduction": 6.44}, "amorphous SiO₂": {"valence": -0.66, "conduction": 7.89}}, "TASK": {"orthorhombic Hf₀.₅Zr₀.₅O₂": {"valence": 0.0, "conduction": 5.2}, "amorphous SiO₂": {"valence": -0.61, "conduction": 7.89}}, "r²SCAN": {"orthorhombic Hf₀.₅Zr₀.₅O₂": {"valence": 0.0, "conduction": 4.45}, "amorphous SiO₂": {"valence": -0.52, "conduction": 5.84}}, "G₀W₀ from HSE06, in the bulk crystal, on HSE06's scale, with no like correction to the defect's levels": {"known_error": "G₀W₀'s edges aren't shown to be better than the hybrids'. It has no vertex terms or vibrations, its gap of Si is 1.41 eV, or 26% over the 1.12 measured at room temperature, and a start from r²SCAN made seven crystals' gaps 6 to 15% narrower.", "orthorhombic Hf₀.₅Zr₀.₅O₂": {"valence": -0.77, "conduction": 5.62}}}, "binding_energy_eV": {"against a free H atom": {"with both in charge +2": {"HSE06": 1.47, "HISS": 1.47, "r²SCAN": 1.48}, "with both in charge +1": {"HSE06": 3.6, "HISS": 3.71, "r²SCAN": 3.68}, "with both in charge 0": {"HSE06": 2.78, "HISS": 2.95, "r²SCAN": 2.95}, "with both in charge −1": {"HSE06": 2.82, "HISS": 2.81, "r²SCAN": 2.89}, "at the valence edge": {"HSE06": 5.34, "HISS": 5.96, "r²SCAN": 4.56}, "at mid-gap": {"HSE06": 2.55, "HISS": 2.74, "r²SCAN": 2.62}, "at the conduction edge": {"HSE06": 2.42, "HISS": 2.45, "r²SCAN": 2.76}}, "against interstitial H, as found at one place 6.2 Å into the orthorhombic Hf₀.₅Zr₀.₅O₂": {"at mid-gap, where HSE06 gives that the charge +1": {"r²SCAN": 0.57}, "at the conduction edge, where HSE06 gives that the charge −1": {"HSE06": -0.39, "r²SCAN": 0.14}}}, "reaction_energy_at_mid-gap_eV": {"exchanging atoms with H₂ molecules": {"HSE06": -0.29, "HISS": -0.47, "r²SCAN": -0.29}}, "effect on the gap of orthorhombic Hf₀.₅Zr₀.₅O₂": {"bare, it has a deep level in the gap; with the passivant, it has a deep level in the gap, but in charge +3 the passivant has left the vacancy": ["HSE06", "HISS", "TASK", "r²SCAN"]}, "lowest_held_charges_as_the_Fermi_level_rises_through_that_gap": {"bare": {"HSE06": ["+2", "+1", "0", "−1", "−2"], "HISS": ["+2", "+1", "0", "−1", "−2"], "TASK": ["+2", "+1", "0", "−1", "−2"], "r²SCAN": ["+2", "+1", "0", "−1", "−2"]}, "passivated": {"HSE06": ["+3", "+1", "0", "−1"], "HISS": ["+3", "+1", "0", "−1"], "TASK": ["+3", "+1", "−1"], "r²SCAN": ["+3", "+1", "0", "−1"]}}, "charge_transition_levels_eV": {"bare": {"+2/+1": {"HSE06": 4.06, "HISS": 4.75, "TASK": 3.5, "r²SCAN": 3.28}, "+1/0": {"HSE06": 4.14, "HISS": 4.85, "TASK": 3.7, "r²SCAN": 3.41}, "0/−1": {"HSE06": 5.08, "HISS": 5.81, "TASK": 4.64, "r²SCAN": 4.24}, "−1/−2": {"HSE06": 5.17, "HISS": 6.08, "TASK": 4.73, "r²SCAN": 4.32}}, "passivated": {"+3/+2, which are never the lowest together in HSE06": {"HSE06": 3.86, "HISS": 4.48, "TASK": 3.52, "r²SCAN": 3.08}, "+3/+1": {"HSE06": 2.9, "HISS": 3.5, "TASK": 2.25, "r²SCAN": 2.08}, "+2/+1, which are never the lowest together in HSE06": {"HSE06": 1.94, "HISS": 2.52, "TASK": 0.97, "r²SCAN": 1.08}, "+1/0": {"HSE06": 4.95, "HISS": 5.61, "TASK": 4.65, "r²SCAN": 4.13}, "0/−1": {"HSE06": 5.05, "HISS": 5.94, "TASK": 4.57, "r²SCAN": 4.3}}}, "agreement_of_the_functionals": {"spread_of_the_binding_energy_at_mid-gap": "0.19 eV, or 7% of HSE06's binding energy", "all_give_the_reaction_with_the_elements_one_sign": true}, "bare_at_mid-gap_in_HSE06": [{"charge": "+2", "net_spin_moment_mu_B": 0, "atoms": [{"atom": "Zr31", "bonds_angstrom": {"O51": 2.052, "O101": 2.064, "O67": 2.082, "O81": 2.121, "O79": 2.193, "O117": 2.195, "O130": 2.447}, "iao_charge": 1.6, "iao_charge_in_the_clean_stack": 1.62}, {"atom": "Hf37", "bonds_angstrom": {"O83": 2.05, "O107": 2.081, "O66": 2.089, "O80": 2.094, "O118": 2.124, "O121": 2.209}, "iao_charge": 1.54, "iao_charge_in_the_clean_stack": 1.55}, {"atom": "Zr42", "bonds_angstrom": {"O243": 1.911, "O132": 2.127, "O106": 2.161, "O130": 2.205, "O118": 2.259, "O197": 2.29, "O199": 2.352}, "iao_charge": 1.65, "iao_charge_in_the_clean_stack": 1.64}, {"atom": "Hf46", "bonds_angstrom": {"O243": 1.948, "O117": 2.016, "O225": 2.073, "O121": 2.075, "O233": 2.076, "O103": 2.32}, "iao_charge": 1.55, "iao_charge_in_the_clean_stack": 1.56}], "distances_across_the_defect_angstrom": {"Hf37–Hf46": 3.65, "Zr42–Hf46": 3.76, "Zr31–Hf46": 3.88, "Hf37–Zr42": 3.9, "Zr31–Hf37": 4.18, "Zr31–Zr42": 4.22}, "new_bonds_angstrom": {"Zr31–O130": 2.45, "Zr42–O199": 2.35}, "largest_move_of_a_host_atom_angstrom": {"within 5 Å": 0.7, "beyond": 0.51}, "localised_orbitals": [{"eV": 5.0, "spin": "both", "filling": 0.0, "share_on_the_near_atoms": 0.71, "largest_shares": {"Hf37": 0.19, "Zr31": 0.13, "O51": 0.05, "O83": 0.05}}], "included_correction_for_periodic_images_eV": 0.05}], "passivated_in_HSE06": [{"charge": "+3", "net_spin_moment_mu_B": 0, "atoms": [{"atom": "H262", "bonds_angstrom": {"O243": 0.969}, "iao_charge": 0.4}, {"atom": "Hf48", "bonds_angstrom": {"O145": 1.957, "O241": 1.988, "O128": 2.016, "O197": 2.017, "O107": 2.32}, "iao_charge": 1.65, "iao_charge_in_the_clean_stack": 1.65}, {"atom": "O118", "bonds_angstrom": {"Hf37": 2.028, "Zr42": 2.053, "Zr33": 2.338}, "bond_angles_degrees": [104.0, 106.9, 147.2], "iao_charge": -0.8, "iao_charge_in_the_clean_stack": -0.82}], "new_bonds_angstrom": {"Zr31–O130": 2.47, "Zr42–O199": 2.34, "Hf49–O106": 2.58, "O243–H262": 0.97}, "broken_bonds_angstrom": {"Hf48–O118": 3.34}, "largest_move_of_a_host_atom_angstrom": {"within 5 Å": 0.91, "beyond": 0.3}, "included_correction_for_periodic_images_eV": 0.32, "near_atoms_angstrom": {"O118": [-1.56, 0.7, 0.46], "Hf37": [-0.36, 1.94, -0.59], "O117": [2.09, -1.03, 0.47], "Zr31": [0.85, -1.95, -1.08], "O130": [-0.87, -2.16, 0.68], "O83": [1.46, 1.58, -1.38], "O121": [0.91, 2.06, 1.26], "O51": [0.26, -0.61, -2.51], "Zr42": [-1.72, -0.7, 1.95], "Hf46": [2.0, 0.45, 1.82], "O243": [0.16, -0.09, 2.76], "O80": [-1.76, 1.11, -1.96], "O106": [-3.3, -1.13, 0.64], "O81": [-0.86, -3.08, -1.61], "Zr33": [-3.46, 0.47, -0.89], "O79": [2.7, -1.28, -2.06], "O101": [1.37, -3.44, 0.29], "H262": [0.21, -0.37, 3.69], "O107": [-1.04, 3.53, 0.64], "O197": [-2.32, 1.29, 3.04], "Hf48": [-2.43, 3.22, 2.48], "O241": [-0.91, 4.0, 3.5], "O128": [-3.62, 4.29, 1.25], "O145": [-3.77, 3.5, 3.88]}}, {"charge": "+2", "net_spin_moment_mu_B": 1, "atoms": [{"atom": "H262", "bonds_angstrom": {"O243": 0.968}, "iao_charge": 0.41}, {"atom": "Hf37", "bonds_angstrom": {"O83": 2.05, "O80": 2.091, "O107": 2.125, "O66": 2.168, "O118": 2.199, "O121": 2.209}, "iao_charge": 1.39, "iao_charge_in_the_clean_stack": 1.55}], "new_bonds_angstrom": {"Zr31–O130": 2.45, "Zr42–O199": 2.62, "O243–H262": 0.97}, "largest_move_of_a_host_atom_angstrom": {"within 5 Å": 0.63, "beyond": 0.43}, "hirshfeld_spins": {"Hf37": 0.28, "Zr31": 0.21, "Hf46": 0.11, "Zr42": 0.1}, "hyperfine_couplings_MHz": [{"atom": "Hf37", "isotope": "Hf-177", "isotropic": 122.2, "principal_values": [110.9, 113.5, 142.2]}, {"atom": "Zr31", "isotope": "Zr-91", "isotropic": -52.2, "principal_values": [-69.1, -44.9, -42.6]}, {"atom": "O130", "isotope": "O-17", "isotropic": -23.7, "principal_values": [-31.0, -20.2, -19.9]}, {"atom": "O118", "isotope": "O-17", "isotropic": -10.4, "principal_values": [-17.4, -6.9, -6.7]}], "localised_orbitals": [{"eV": 2.76, "spin": "up", "filling": 1.0, "share_on_the_near_atoms": 0.28, "largest_shares": {"Hf37": 0.23, "Zr31": 0.15, "O130": 0.07, "O117": 0.06}}, {"eV": 4.62, "spin": "down", "filling": 0.0, "share_on_the_near_atoms": 0.3, "largest_shares": {"Hf37": 0.18, "Zr31": 0.15, "Zr42": 0.08, "Hf46": 0.07}}], "included_correction_for_periodic_images_eV": 0.17}, {"charge": "+1", "net_spin_moment_mu_B": 0, "atoms": [{"atom": "H262", "bonds_angstrom": {"Hf37": 2.086, "Zr31": 2.167}, "bond_angles_degrees": [134.9], "iao_charge": -0.35}], "new_bonds_angstrom": {"Zr31–H262": 2.17, "Hf37–H262": 2.09}, "largest_move_of_a_host_atom_angstrom": {"within 5 Å": 0.27, "beyond": 0.09}, "included_correction_for_periodic_images_eV": 0.01}, {"charge": "0", "net_spin_moment_mu_B": 1, "atoms": [{"atom": "H262", "bonds_angstrom": {"Hf37": 2.025, "Zr31": 2.074}, "bond_angles_degrees": [137.4], "iao_charge": -0.32}, {"atom": "Zr31", "bonds_angstrom": {"H262": 2.074, "O51": 2.138, "O101": 2.143, "O81": 2.163, "O117": 2.289, "O67": 2.346, "O79": 2.415, "O130": 2.536}, "iao_charge": 1.27, "iao_charge_in_the_clean_stack": 1.62}], "new_bonds_angstrom": {"Zr31–O130": 2.54, "Zr31–H262": 2.07, "Hf37–H262": 2.02}, "largest_move_of_a_host_atom_angstrom": {"within 5 Å": 0.37, "beyond": 0.23}, "hirshfeld_spins": {"Zr31": 0.58}, "hyperfine_couplings_MHz": [{"atom": "Zr31", "isotope": "Zr-91", "isotropic": 85.2, "principal_values": [47.7, 98.4, 109.5]}, {"atom": "H262", "isotope": "H-1", "isotropic": -18.6, "principal_values": [-28.7, -18.4, -8.7]}, {"atom": "Hf38", "isotope": "Hf-177", "isotropic": -8.1, "principal_values": [-10.0, -9.3, -5.1]}, {"atom": "Zr22", "isotope": "Zr-91", "isotropic": 4.9, "principal_values": [3.7, 4.9, 6.2]}], "localised_orbitals": [{"eV": 4.25, "spin": "up", "filling": 1.0, "share_on_the_near_atoms": 0.83, "largest_shares": {"Zr31": 0.49, "H262": 0.09}}], "included_correction_for_periodic_images_eV": -0.01}, {"charge": "−1", "net_spin_moment_mu_B": 0, "atoms": [{"atom": "H262", "bonds_angstrom": {"Zr31": 1.896, "Hf38": 2.179}, "bond_angles_degrees": [105.4], "iao_charge": -0.23}], "new_bonds_angstrom": {"Zr31–O130": 2.47, "Zr31–H262": 1.9, "Hf38–H262": 2.18, "Hf49–O106": 2.59}, "largest_move_of_a_host_atom_angstrom": {"within 5 Å": 0.49, "beyond": 0.09}, "localised_orbitals": [{"eV": 0.71, "spin": "both", "filling": 1.0, "share_on_the_near_atoms": 0.83, "largest_shares": {"H262": 0.35, "O130": 0.12, "O106": 0.07, "O81": 0.06}}, {"eV": 3.5, "spin": "both", "filling": 1.0, "share_on_the_near_atoms": 0.76, "largest_shares": {"Zr31": 0.23, "Hf37": 0.15, "H262": 0.12, "Hf46": 0.1}}], "included_correction_for_periodic_images_eV": 0.02}], "hydrogen's_vibrations_in_r²SCAN": {"charge": "+3", "stretches_with_only_that_bond's_atoms_moving_per_cm": [{"bond": "O243–H262", "length_angstrom": 0.973, "with_H": {"harmonic": 3613, "anharmonic_fundamental": 3410}, "with_D": {"harmonic": 2631, "anharmonic_fundamental": 2522}}], "harmonic_modes_of_its_H_with_all_other_atoms_held_per_cm": [521, 964, 3510], "their_zero_point_energy_eV": {"H": 0.31, "D": 0.219}}, "higher_forms_with_the_passivant": {"charge +3": {"r²SCAN": [{"eV_higher": 0.44, "net_spin_moment_mu_B": 0, "new_bonds_angstrom": {"Zr31–O130": 2.42, "Zr42–O199": 2.29, "O83–H262": 0.97}}, {"eV_higher": 0.87, "net_spin_moment_mu_B": 0, "new_bonds_angstrom": {"Zr31–O130": 2.38, "Zr42–O199": 2.33, "O51–H262": 1.0}}]}, "charge +2": {"HSE06": [{"eV_higher": 0.55, "net_spin_moment_mu_B": 1, "new_bonds_angstrom": {"Zr31–O130": 2.41, "Zr42–O199": 2.37, "O83–H262": 0.97}}], "r²SCAN": [{"eV_higher": 0.5, "net_spin_moment_mu_B": 1, "new_bonds_angstrom": {"Zr31–O130": 2.39, "Zr42–O199": 2.36, "O83–H262": 0.97}}, {"eV_higher": 0.62, "net_spin_moment_mu_B": 1, "new_bonds_angstrom": {"Zr31–O130": 2.39, "Zr42–O199": 2.43, "O121–H262": 0.98}}, {"eV_higher": 0.84, "net_spin_moment_mu_B": 1, "new_bonds_angstrom": {"Zr31–O130": 2.41, "Hf37–H262": 2.46, "Zr42–O199": 2.45, "O51–H262": 0.99}}]}, "charge +1": {"HSE06": [{"eV_higher": 1.79, "net_spin_moment_mu_B": 0, "new_bonds_angstrom": {"O243–H262": 0.97}}], "r²SCAN": [{"eV_higher": 1.95, "net_spin_moment_mu_B": 0, "new_bonds_angstrom": {"O243–H262": 0.97}}, {"eV_higher": 2.74, "net_spin_moment_mu_B": 0, "new_bonds_angstrom": {"O130–H262": 0.98}}, {"eV_higher": 3.3, "net_spin_moment_mu_B": 0, "new_bonds_angstrom": {"Zr35–H262": 2.48, "O121–H262": 0.97}}]}, "charge 0": {"r²SCAN": [{"eV_higher": 1.72, "net_spin_moment_mu_B": 1, "new_bonds_angstrom": {"Zr31–O130": 2.43, "Hf49–O106": 2.57, "O243–H262": 0.97}}, {"eV_higher": 2.98, "net_spin_moment_mu_B": 1, "new_bonds_angstrom": {"Zr31–O130": 2.45, "Zr31–H262": 2.16, "Hf37–H262": 2.38, "O51–H262": 1.02}}, {"eV_higher": 3.23, "net_spin_moment_mu_B": 1, "new_bonds_angstrom": {"Zr31–O130": 2.44, "Zr35–H262": 2.47, "O121–H262": 0.97}}]}, "charge −1": {"HSE06": [{"eV_higher": 0.18, "net_spin_moment_mu_B": 0, "new_bonds_angstrom": {"Zr31–O130": 2.41, "Zr31–H262": 2.02, "Hf37–H262": 2.05, "Zr42–H262": 2.43, "Hf46–H262": 2.43, "Hf49–O106": 2.41}}], "r²SCAN": [{"eV_higher": 0.04, "net_spin_moment_mu_B": 0, "new_bonds_angstrom": {"Zr31–O130": 2.43, "Zr31–H262": 2.03, "Hf37–H262": 2.05, "Zr42–H262": 2.42, "Hf46–H262": 2.47, "Hf49–O106": 2.38}}, {"eV_higher": 0.08, "net_spin_moment_mu_B": 0, "new_bonds_angstrom": {"Zr31–H262": 2.03, "Hf37–H262": 2.0, "Hf46–H262": 2.34, "Hf49–O106": 2.37}}, {"eV_higher": 1.24, "net_spin_moment_mu_B": 0, "new_bonds_angstrom": {"Zr31–O130": 2.38, "Hf49–O106": 2.36, "O243–H262": 0.97}}, {"eV_higher": 2.91, "net_spin_moment_mu_B": 0, "new_bonds_angstrom": {"Zr31–O130": 2.31, "Hf37–H262": 2.4, "Hf49–O106": 2.37, "O51–H262": 0.99}, "broken_bonds_angstrom": {"Zr31–O79": 2.84}}, {"eV_higher": 3.02, "net_spin_moment_mu_B": 0, "new_bonds_angstrom": {"Zr31–O130": 2.41, "Hf49–O106": 2.37, "O121–H262": 0.97}}]}}, "run_times": ["r²SCAN relaxation in our DFT code, 68 runs (260 to 262 atoms): 114 to 2,185 s each on 16 vCPUs (AMD EPYC, AMD EPYC 9755, AMD EPYC 9R45, Intel Xeon, Intel Xeon 6975P-C).", "search of the defect's forms with the learned potential PET-MAD, 6 runs (260 to 262 atoms): 194 to 448 s each on 16 vCPUs (AMD EPYC, Intel Xeon).", "r²SCAN single point with a search for lower states in our DFT code, 18 runs (260 to 262 atoms): 239 to 2,389 s each on 16 vCPUs (AMD EPYC, AMD EPYC 9755, Intel Xeon, Intel Xeon 6975P-C).", "r²SCAN rough single points on the proposed forms in our DFT code, 14 runs (260 to 262 atoms): 76 to 801 s each on 16 vCPUs (AMD EPYC, AMD EPYC 9755, Intel Xeon, Intel Xeon 6975P-C).", "relaxations with a learned potential, and not DFT, 27 runs (260 to 262 atoms): 6 to 20 s each on one shared H100.", "HSE06 relaxation in our DFT code, 10 runs (260 to 262 atoms): 552 to 2,337 s each on 16 vCPUs (AMD EPYC, Intel Xeon).", "HSE06 single point with a search for lower states in our DFT code (261 atoms): 51 s on one H200.", "HSE06 relaxation in our DFT code, 8 runs (260 to 261 atoms): 23 to 44 s each on one H100.", "HSE06 single point with a search for lower states in our DFT code, 11 runs (260 to 261 atoms): 51 to 70 s each on one H100.", "r²SCAN relaxation in our DFT code, 20 runs (260 to 262 atoms): 13 to 28 s each on one H100.", "HSE06 relaxation in our DFT code, 5 runs (261 to 262 atoms): 1,292 to 3,422 s each on 32 vCPUs (AMD EPYC, Intel Xeon).", "r²SCAN single point with a search for lower states in our DFT code (261 atoms): 17 s on one H100.", "HISS single point with a search for lower states in our DFT code, 11 runs (260 to 261 atoms): 65 to 132 s each on one H100.", "TASK single point with a search for lower states in our DFT code, 10 runs (260 to 261 atoms): 17 to 42 s each on one H100.", "TASK single point with a search for lower states in our DFT code (261 atoms): 261 s on 16 vCPUs (AMD EPYC).", "r²SCAN displacements of hydrogen in our DFT code (261 atoms): 1,314 s on 16 vCPUs (Intel Xeon).", "HSE06 single point with a search for lower states in our DFT code, 3 runs (262 atoms): 1,405 to 2,190 s each on 32 vCPUs (Intel Xeon)."]}